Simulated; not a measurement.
{"formula": "Ca2BiF", "space_group": "P2_1/c", "property": "point defect", "of": {"defect": "interstitial H"}, "method": {"name": "r²SCAN+rVV10 supercell at one k-point, searched from several starting structures in PBEsol, relaxed in VASP, given its energies by single points in our DFT code, corrected for its size, and set against HSE06's band edges", "program": "VASP 6.6.1 for the supercells' structures, with our DFT code for their energies, our DFT code for the band edges and the permittivity, and pydefect 0.10.1 for the correction", "known_error": "Hydrogen's levels were 0.07 eV from measured ones on average in eight semiconductors, and localised holes were up to 0.8 eV too deep; formation energies were 0.5 eV off for Schottky and Frenkel pairs, nearly all in halides, and a like calculation of neutral oxygen vacancies was 0.8 eV off. All those tests but the oxygen vacancies' had VASP's energies for the supercells, and not our DFT code's. The cells weren't relaxed again in our DFT code, which would usually change the energies only slightly."}, "notes": ["Charges from +1 to −1 were calculated, in a supercell of 48 atoms whose images lie 9.7 Å apart. There, at one mean-value k-point, away from Γ, VASP relaxed twelve defect structures with PBEsol, and then, with r²SCAN+rVV10, the best at each charge that the defect held. A relaxation stops, often at its first step in the second functional, once it is predicted to gain under 4 meV more in the first or 8 meV in the second, and that gain is counted. One that runs out of steps may have up to 50 meV left. The size correction (after Kumagai and Oba) uses a static permittivity of 13 to 29 by axis.", "H₂ is taken as no richer than at 1000 K and 1 bar, and all else is at 0 K. Steam and hydrogen's other gaseous compounds are counted only as solids at 0 K, so in a crystal that hydrogen reduces easily the true formation energy is higher.", "The remaining notes are on the crystal's structure and ground state.", "Without spin–orbit coupling, the gap in r²SCAN+rVV10 of a compound of Pb, Bi or Po can be far wider than the real one, as it is in PbTe and Bi₂Te₃.", "With spin–orbit coupling a gap in r²SCAN+rVV10 is usually too narrow, so it needn't be nearer the real one than the gap without."], "caution": "Some of these results are doubtful; see the notes after them.", "structure": {"cell": {"a": 9.001, "b": 6.67, "c": 7.064, "beta": 101.91}, "sites": [["Ca", "4e", 0.0428, 0.2398, 0.3807], ["Ca", "4e", 0.3574, 0.5064, 0.2185], ["Bi", "4e", 0.2821, 0.5113, 0.688], ["F", "4e", 0.0993, 0.0449, 0.6561]], "relaxed_in": "r²SCAN+rVV10", "starting_structure": "a calculated one from the Alexandria database"}, "values": {"host_band_gap_eV": 1.56, "stable_charges": [1, 0, -1], "transition_levels": [{"charges": "+1/0", "above_valence_band_eV": 0.41, "below_conduction_band_eV": 1.15}, {"charges": "0/-1", "above_valence_band_eV": 0.47, "below_conduction_band_eV": 1.09, "kind": "hole localised at the defect"}], "formation_energy_with_fermi_level_at_valence_band_top_eV": {"+1": 0.89, "0": 1.3, "-1": 1.77}, "formation_energy_with_fermi_level_in_mid_gap_eV": 0.99, "growth_for_these_energies": {"favours_the_defect": "most", "chemical_potentials_from_elements_at_0_K_eV": {"H": -0.71}, "in_equilibrium_with": ["H₂ gas at 1000 K and 1 bar"]}, "unpaired_electrons": {"+1": 0, "0": 1, "-1": 0}}, "ground_state": {"method": "r²SCAN+rVV10", "program": "our DFT code", "energy_above_hull_meV_per_atom": 18, "magnetic_order": "none"}, "notes_on_the_results": {"notes": ["Aligned by the mean electrostatic potential, HSE06's valence-band top lies 0.11 eV below r²SCAN+rVV10's, and its conduction-band bottom level with r²SCAN+rVV10's, whose gap is 1.45 eV with the supercell's settings. These values leave out spin–orbit coupling, which narrows the ground state's gap by 0.42 eV. Unless it is said below, a deep level stays put while those edges move, so its depth changes by that edge's shift.", "The formation energies and levels are from single points in our DFT code with r²SCAN+rVV10, at the same k-point, on the structures that VASP relaxed: the perfect cell's and the defect's at charges of +1, 0 and −1, and also as the trapped hole distorts it. The elements' energies are our DFT code's too, as the chemical potentials are. The structures, the spins, the orbitals that decide which states count and the relaxation that follows a capture are VASP's. So are r²SCAN's own gap and band edges above.", "At the level (0/−1) the hole is localised on a single Bi (one with 8 Ca neighbours). Its energy is taken from the orbital that it empties, in the distorted cell with that orbital filled, since r²SCAN would spread it out, and moves with the valence-band top from r²SCAN to HSE06. In our tests holes that spread this far over their neighbours came out 0.2 to 0.3 eV too deep in a cell of the usual size.", "At a charge of +1, it has 1 Bi at 1.94 Å. At a charge of −1, it has 3 Ca at 2.04 to 2.25 Å and 1 F at 2.32 Å. At a charge of 0 the defect has the localised hole. 46% of its orbital is on one Bi, with 10% on one H and 9% on another Bi, up to 5.0 Å away. The first Bi's 8 bonds to Ca, of 3.09 to 3.56 Å, change by between −0.01 and +0.24 Å.", "The following capture's numbers are only for information, and aren't settled, since the carrier is loosely trapped, and in GaN such a one's emission came out 0.8 eV too low. At a charge of 0 the defect can capture an electron from the conduction-band bottom, which frees 1.09 eV. The atoms then move, by 3.4 amu^½ Å in mass-weighted distance, and give 0.57 eV to phonons, so the emission peaks at 0.52 eV. Of that relaxation, 0.14 eV is the correction for the cell's size, mostly for the ions' polarisation beyond it. The motion and its forces are only those within the cell. By the forces that set off that motion, the phonons' mean energy is 77 meV, and so the Huang–Rhys factor is 7.3. That makes the band 0.49 eV wide at half its height in the cold, and 0.52 eV at 300 K. The two states' parabolas cross 0.12 eV up, which is the classical barrier to capture without light. Any error in HSE06's gap passes into these energies.", "The charge 0 is stable by only 0.03 eV, which is within this method's error, so it may not be stable at all. Only its likeliest places were calculated, so a lower one may have been missed. Only the nearest neighbours are listed, so longer bonds may be left out."]}, "run_times": {"this_property": ["Our DFT code, r²SCAN single point (16 atoms, 24 k-points): 14 s on 4 vCPUs (AMD EPYC).", "Our DFT code, r²SCAN single point (16 atoms, 90 k-points): 11 s on 16 vCPUs (AMD EPYC).", "Our DFT code, r²SCAN single point with band energies (16 atoms, 24 k-points, bands at 74 k-points): 17 s on 16 vCPUs (AMD EPYC).", "Our DFT code, r²SCAN single point with band energies, 3 runs (16 atoms): from 17 s (24 k-points, bands at 10 k-points) to 24 s (24 k-points, bands at 22 k-points) on 4 vCPUs (AMD EPYC), summing to 62 s.", "Our DFT code, HSE06 single point with band energies (16 atoms, 40 k-points, bands at 2 k-points): 2.1 min on 32 vCPUs (AMD EPYC).", "Our DFT code, r²SCAN DFPT Γ-point phonons, permittivity and Born charges with their ground state (16 atoms, 36 k-points, 100-point k-mesh for the density and further k-points of its own for the field's response): 2.0 min on 16 vCPUs (AMD EPYC).", "pydefect, finite-size charge corrections, 19 runs: 2 to 3 s each on 4 vCPUs (AMD EPYC), summing to 44 s.", "Our DFT code, r²SCAN+rVV10 single point, 5 runs (1 k-point): from 21 s (48 atoms) to 60 s (49 atoms, spin-polarised) on 4 vCPUs (Intel Xeon), summing to 3.1 min.", "Our DFT code, r²SCAN+rVV10 single point with band energies, 2 runs (16 atoms, 48 k-points): 37 s (bands at 13 k-points) and 45 s (bands at 4 k-points) on 4 vCPUs (Intel Xeon).", "Its runs, timed or not, include those on the perfect crystal, and any on an element, but not those behind its hull of competing phases."]}}